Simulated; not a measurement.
{"formula": "LiMgVO4", "space_group": "Cmcm", "property": "the electronic and static permittivities, Born charges and optical vibrations at Γ", "method": {"name": "the dielectric response, starting from the crystal as relaxed in PBE0", "program": "our DFT code", "run_in": "PBE0", "as_run": ["Our DFT code calculated the response to a field and the vibrations at Γ by perturbation theory in PBE0, for the relaxed crystal. The force constants come from a coarser k-mesh than usual, and are corrected by the change that r²SCAN shows between the two."], "by_quantity": ["birefringence: PBE0, of the electrons alone, at long wavelengths; in size", "refractive index: PBE0, of the electrons alone, at long wavelengths"], "in_general": "Perturbation theory gives the electronic permittivity and, except in most magnets, the Born charges. Where it can't take the ground state's functional, another stands in. Harmonic vibrations give the ions' part. Against measurements, r²SCAN's electronic permittivity was typically 5% off (HSE06's 2%), at worst 31% high or 66% low, and the top frequency 3%. Across 120 crystals, r²SCAN's static permittivity was typically 4% off below 20, and 21% above. Our DFT code gives the electrons' response and force constants. A repeat uses VASP. Our own scripts take slopes where runs give only forces or Berry phases, impose symmetry and sum rules, find the modes, and apply Gonze and Lee's formulas."}, "notes": ["Our DFT code calculated the response to a field and the vibrations at Γ by perturbation theory in PBE0, for the relaxed crystal. The force constants come from a coarser k-mesh than usual, and are corrected by the change that r²SCAN shows between the two."], "structure": {"cell": {"a": 5.628, "b": 8.566, "c": 6.213}, "sites": [["Li", "4c", 0, 0.3374, 0.25], ["Mg", "4a", 0, 0, 0], ["V", "4c", 0, 0.6455, 0.25], ["O", "8f", 0, 0.2419, 0.5314], ["O", "8g", 0.2436, 0.5211, 0.25]], "relaxed_in": "PBE0", "starting_structure": "a measured one from the Crystallography Open Database"}, "values": {"electronic_permittivity": 3.25, "static_permittivity": 9.2, "refractive_index": 1.804, "birefringence": 0.024, "lowest_optical_vibration_at_Γ_in_cm⁻¹": 118, "highest_vibration_at_Γ_without_the_longitudinal_shift_in_cm⁻¹": 947, "highest_vibration_at_Γ_with_the_longitudinal_shift_in_cm⁻¹": 1015}, "notes_on_the_results": {"notes": ["Electronic permittivity ε∞, with the ions held: 3.21 along a, 3.30 along b and 3.25 along c, with a mean of 3.25. Well below the gap and above the vibrations, the mean gives a refractive index of 1.804, and the birefringence is 0.024.", "Born charges in e, as means over directions: Li +1.10 (principal values +0.87, +1.10 and +1.32), Mg +2.49 (principal values +2.09, +2.56 and +2.83), V +3.55, O1 −1.71 (principal values −3.08, −1.10 and −0.95), O2 −1.85 (principal values −3.18, −1.20 and −1.17).", "Static permittivity, with the ions free and the cell held: 11.9 along a, 8.43 along b and 7.34 along c, with a mean of 9.23. Of the 5.97 that the ions add to the mean, 1.45 comes from the vibration at 197 cm⁻¹ (kinetic energy 57% Li and 37% O), 1.03 from that at 307 cm⁻¹ (68% Mg and 24% O) and 1.02 from that at 322 cm⁻¹ (71% Mg and 20% O). The polar vibrations' mean frequency, weighted by what each adds and taken over inverse squares, is 285 cm⁻¹.", "Optical vibrations at Γ, without the longitudinal shift, run from 118 to 947 cm⁻¹, and number 39. The lowest one's kinetic energy is 46% O, 43% V and 11% Li, and the highest one's 86% O and 12% V. With the field that a long polar wave brings, the highest frequency in any direction is 1015 cm⁻¹, and that vibration's kinetic energy is 75% O and 24% V."]}, "run_times": {"this_calculation": ["Our DFT code, PBE0 DFPT Γ-point phonons with their ground state (14 atoms, 36 k-points): 18 min on 16 vCPUs (AMD EPYC).", "Our DFT code, r²SCAN DFPT Γ-point phonons with their ground state, 2 runs (14 atoms): 8 s (36 k-points) and 9 s (60 k-points) on 16 vCPUs (AMD EPYC).", "Our DFT code, PBE0 single point (14 atoms, 16 k-points): 5 s on 16 vCPUs (AMD EPYC).", "Our DFT code, PBE0 DFPT permittivity and Born charges with their ground state (14 atoms, 16 k-points): 1.8 min on 16 vCPUs (Intel Xeon).", "Together these used 5.5 vCPU-hours."]}}